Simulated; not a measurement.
{"formula": "La6MnBr10", "space_group": "P-1", "property": "relaxed structure and formation energy", "method": {"name": "r²SCAN+rVV10", "program": "dft"}, "notes": ["A learned potential took the relaxation's first steps, and DFT finished it. No distortion of lower symmetry was looked for, except any that an order of spins or orbitals brings, so the crystal may be unstable against one.", "The hull is built from a list of measured and predicted phases of these elements, in the same method. Most of those were relaxed by a learned potential and then loosely by DFT, which in a few left the potential's cell as it was.", "In our tests the cohesive energies of 22 transition metals missed by 0.4 eV per atom on average, and a compound carries its elements' errors in proportion.", "A label such as La1 counts that element's sites, in the structure's order.", "Its gap is called direct or indirect in the zone of the magnetic cell, which is twice as large as the crystal's primitive cell and folds its bands.", "Without a U, the gap in r²SCAN+rVV10 of a compound with moments on an open d shell can be several times too narrow.", "r²SCAN+rVV10 can choose the wrong magnetic order, or give one to a crystal that really has none."], "caution": "Some of these results are doubtful; see the notes after them.", "values": {"formation_energy_eV_per_atom": -1.803, "energy_above_hull_meV_per_atom": 41, "cohesive_energy_eV_per_atom": 4.37, "band_gap_eV": 0.5, "gap_is_direct": false, "least_direct_gap_eV": 0.57, "density_g_per_cm3": 5.01, "volume_Å3_per_atom": 32.88, "magnetic_order": "antiferromagnetic", "kind_of_order_is_decided_in_this_method": true, "net_moment_μB_per_formula_unit": 0.0, "dimensions_of_bonding": 3, "is_polar": false, "nearest_neighbours_Å": {"La–Mn": 2.71, "La–Br": 3.02}, "neighbours": {"La1": "1 Mn at 2.71 Å, 5 Br at 3.03 to 3.12 Å and 4 La at 3.93 to 4.17 Å", "La2": "1 Mn at 2.98 Å, 6 Br at 3.02 to 3.33 Å and 3 La (1 at 4.01, 1 at 4.05 and 1 at 4.10 Å)", "La3": "1 Mn at 3.02 Å, 6 Br at 3.06 to 3.38 Å and 1 La at 3.93 Å", "Mn": "6 La (2 at 2.71, 2 at 2.98 and 2 at 3.02 Å) [octahedron, uneven bonds, angles 86 to 94°]", "Br1": "3 La (1 at 3.02, 1 at 3.06 and 1 at 3.33 Å)", "Br2": "3 La (1 at 3.02, 1 at 3.05 and 1 at 3.09 Å)", "Br3": "3 La (1 at 3.03, 1 at 3.07 and 1 at 3.22 Å)", "Br4 and Br5": "4 La at 3.05 to 3.38 Å"}, "lowest_mixture_of_other_formulas": [{"formula": "La2Br5", "space_group": "P2_1/m", "share_of_atoms": 0.549, "formation_energy_eV_per_atom": -2.213, "structure_is_from": "the Materials Project"}, {"formula": "LaBr", "space_group": "P6_3/mmc", "share_of_atoms": 0.392, "formation_energy_eV_per_atom": -1.605, "structure_is_by_analogy": true}, {"formula": "Mn", "share_of_atoms": 0.059}], "energy_above_that_mixture_meV_per_atom": 41}, "structure": {"cell": {"a": 7.826, "b": 9.194, "c": 9.424, "alpha": 109.44, "beta": 112.48, "gamma": 98.89}, "sites": [["La", "2i", 0.0836, 0.7183, 0.9609], ["La", "2i", 0.221, 0.0741, 0.8221], ["La", "2i", 0.3459, 0.1914, 0.3485], ["Mn", "1a", 0, 0, 0], ["Br", "2i", 0.0789, 0.2003, 0.5162], ["Br", "2i", 0.2287, 0.4241, 0.96], ["Br", "2i", 0.255, 0.5106, 0.385], ["Br", "2i", 0.3869, 0.7812, 0.8313], ["Br", "2i", 0.4573, 0.8733, 0.2987]], "relaxed_in": "r²SCAN+rVV10", "before_relaxation": {"source": "a guess, made by putting other elements into another crystal's structure, and relaxing or resizing it with learned potentials", "space_group": "P1", "cell": {"a": 7.858, "b": 9.449, "c": 9.785, "alpha": 109.37, "beta": 107.06, "gamma": 96.58}, "sites": [["La", "1a", 0, 0, 0], ["La", "1a", 0.0554, 0.7868, 0.3865], ["La", "1a", 0.1487, 0.6514, 0.7394], ["La", "1a", 0.3991, 0.0838, 0.8368], ["La", "1a", 0.6574, 0.6976, 0.5474], ["La", "1a", 0.9121, 0.1178, 0.6483], ["Mn", "1a", 0.0206, 0.9048, 0.6887], ["Br", "1a", 0.1204, 0.726, 0.0597], ["Br", "1a", 0.2301, 0.5288, 0.437], ["Br", "1a", 0.286, 0.356, 0.7823], ["Br", "1a", 0.3861, 0.1784, 0.152], ["Br", "1a", 0.4794, 0.9709, 0.5192], ["Br", "1a", 0.5749, 0.8079, 0.8653], ["Br", "1a", 0.6714, 0.6034, 0.2327], ["Br", "1a", 0.7777, 0.4243, 0.604], ["Br", "1a", 0.8233, 0.2541, 0.9507], ["Br", "1a", 0.9367, 0.0573, 0.3232]]}}, "notes_on_the_results": {"notes": ["The crystal's relaxation moved far from the starting structure.", "The crystal's relaxation began in space group P1 with 17 atoms in the primitive cell, and ended within 0.03 Å of the higher symmetry of space group P-1.", "Through its 5 Br, La1 shares edges with 2 La, and corners with 8 La (La–Br–La 80 to 172°). Through its 6 Br, La2 shares edges with 5 La, and corners with 5 La (La–Br–La 80 to 157°). Through its 6 Br, La3 shares edges with 4 La, and corners with 7 La (La–Br–La 80 to 172°). That count leaves out Mn.", "The formation energy is relative to double hcp La, antiferromagnetic δ-Mn (lower in r²SCAN+rVV10 than its usual form) and solid Br₂.", "Another structure of this formula, one built by analogy with a form of Pr₆CoBr₁₀, in space group P1, lies 3 meV per atom above the crystal, which counts as a tie, and has nearly the same volume."], "on_the_method": {"known_error": "On compounds with a large volume per atom in our tests, it missed measured formation enthalpies by 0.06 eV per atom and volumes by 1.7% on average. Its competing phases and elements may have used any of our builds. Put on one zero, their energies agreed within 0.13 meV per atom in nine of ten, but about one magnetic run in fifty ended in another state."}}, "run_times": {"relaxation_and_ground_state": ["The learned potential PET-OMat, first guess at the structure, which DFT may not use (17 atoms): 7 s on 4 vCPUs (AMD EPYC).", "r²SCAN+rVV10 single point, 37 runs: from 17 s (17 atoms, 36 k-points, light settings) to 2.4 min (17 atoms, 96 k-points, spin-polarised) on 16 vCPUs, summing to 34 min.", "r²SCAN+rVV10 relaxation, 9 runs (spin-polarised): from 28 s (17 atoms, 36 k-points, 4 steps) to 9.6 min (34 atoms, 18 k-points, 18 steps) on 16 vCPUs, summing to 22 min.", "r²SCAN+rVV10 single point with band energies, 2 runs (34 atoms, 40 k-points, spin-polarised): 3.8 min (bands at 37 k-points) and 4.0 min (bands at 87 k-points) on 16 vCPUs.", "Together these used 17 vCPU-hours."]}}